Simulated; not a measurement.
{"formula": "NaAl(PO4)F", "space_group": "C2/c", "property": "lattice thermal conductivity", "of": {"temperature_K": 600}, "method": {"name": "the phonons' Boltzmann equation with three-phonon, four-phonon and isotope scattering, and wave-like tunnelling between branches, on forces from r²SCAN", "program": "The DFT code, phono3py 4.13 and FourPhonon 1.3, with our own scripts for the force constants", "known_error": "In our test of r²SCAN near 300 K on 7 crystals with such strongly damped phonons, it was typically a factor of 1.4 from the measured value, and mostly too low."}, "notes": ["The conductivity is a mean over directions, for the perfect lattice as it is at 0 K, whether or not that survives to this temperature.", "The force constants were fitted to the forces in 86 randomly displaced supercells, with Born charges found by perturbation theory with r²SCAN.", "The strongest bonds set the cubic forces' share, which says little of a loosely held atom.", "The carriers' medians are weighted by the heat that each mode carries, and that of the free path needn't be the product of the other two. These medians follow whichever modes still carry the heat, so more scattering can raise them.", "Branches are counted from the lowest at each wavevector.", "The phonons' mesh has 490 wavevectors, and a listed mode's share of the heat is that of all its equivalent wavevectors together. The modes nearest Γ also stand for the longer waves that the mesh misses, so their shares, and those of the lowest frequencies, depend on the mesh. The four-phonon rates are sampled at random, so the lifetime and share of a mode that is scattered mostly that way can be far off.", "Tunnelling between branches is in the conductivity, and is left out of the shares of the heat and of the medians.", "Wavevectors q are in the reciprocal axes of the conventional cell.", "The remaining notes are on the crystal's structure and ground state.", "The gap in r²SCAN is typically 20 to 30% too narrow, by our tests."], "caution": "Some of these results are doubtful; see the notes after them.", "structure": {"cell": {"a": 6.414, "b": 8.228, "c": 6.879, "beta": 115.46}, "sites": [["Na", "4e", 0, 0.332, 0.25], ["Al", "4a", 0, 0, 0], ["P", "4e", 0, 0.6828, 0.25], ["O", "8f", 0.0947, 0.2095, 0.6217], ["O", "8f", 0.1916, 0.43, 0.9027], ["F", "4e", 0, 0.07, 0.25]], "relaxed_in": "r²SCAN", "starting_structure": "a measured one from the Crystallography Open Database"}, "values": {"conductivity_W_per_m_K": 3.3, "conductivity_by_axis_W_per_m_K": {"a": 3.1, "b": 3.5, "c": 3.0}, "principal_conductivities_W_per_m_K": [2.8, 3.5, 3.8], "isotopically_pure_conductivity_W_per_m_K": 3.3, "conductivity_in_100_nm_grains_W_per_m_K": 3.0, "conductivity_by_axis_within_one_100_nm_grain_W_per_m_K": {"a": 2.8, "b": 3.2, "c": 2.8}, "frequency_below_which_heat_is_carried_in_100_nm_grains_cm-1": {"50%": 158, "90%": 496}, "percent_of_heat_by_the_lowest_three_branches_in_100_nm_grains": 39, "lattice_thermal_diffusivity_mm2_per_s": 0.95, "isochoric_heat_capacity_MJ_per_m3_K": 3.53, "heat_carriers": {"median_free_path_nm": 2.7, "median_speed_km_per_s": 3.5, "median_lifetime_ps": 0.89, "percent_of_heat_capacity_that_carries_half_the_heat": 2.2}, "frequency_below_which_heat_is_carried_cm-1": {"50%": 147, "90%": 483}, "percent_of_heat_by_frequency_cm-1": {"0 to 100": 40, "100 to 200": 23, "200 to 300": 11, "300 to 400": 8, "400 to 500": 9, "500 to 600": 4, "over 600": 5}, "percent_of_heat_by_branch": {"1": 16, "2": 16, "3": 14, "4": 5, "5": 6, "6": 3, "7 to 48": 40}, "modes_that_carry_the_most_heat": [{"branch": 3, "at": "q = (0, 0, 1/7)", "equivalent_wavevectors": 2, "frequency_cm-1": 60, "speed_km_per_s": 7.3, "lifetime_ps": 6.5, "percent_of_heat": 2.5}, {"branch": 2, "at": "q = (0, 1/5, 1/7)", "equivalent_wavevectors": 4, "frequency_cm-1": 58, "speed_km_per_s": 5.0, "lifetime_ps": 6.8, "percent_of_heat": 2.3}, {"branch": 3, "at": "q = (1/7, 0, −1/7)", "equivalent_wavevectors": 2, "frequency_cm-1": 60, "speed_km_per_s": 6.9, "lifetime_ps": 6.1, "percent_of_heat": 2.2}, {"branch": 1, "at": "q = (1/7, 0, 0)", "equivalent_wavevectors": 2, "frequency_cm-1": 35, "speed_km_per_s": 4.2, "lifetime_ps": 16, "percent_of_heat": 2.2}, {"branch": 1, "at": "q = (0, 1/5, 0)", "equivalent_wavevectors": 2, "frequency_cm-1": 30, "speed_km_per_s": 3.7, "lifetime_ps": 18, "percent_of_heat": 2.1}, {"branch": 2, "at": "q = (1/7, 0, 0)", "equivalent_wavevectors": 2, "frequency_cm-1": 41, "speed_km_per_s": 4.9, "lifetime_ps": 11, "percent_of_heat": 2.0}, {"branch": 3, "at": "q = (0, 1/5, 1/7)", "equivalent_wavevectors": 4, "frequency_cm-1": 87, "speed_km_per_s": 7.6, "lifetime_ps": 2.6, "percent_of_heat": 2.0}, {"branch": 2, "at": "q = (0, 0, 1/7)", "equivalent_wavevectors": 2, "frequency_cm-1": 41, "speed_km_per_s": 5.3, "lifetime_ps": 8.6, "percent_of_heat": 1.7}], "heat_capacity_weighted_anharmonic_linewidth_percent_of_frequency": 5.5, "that_linewidth_without_four_phonon_scattering_percent": 3.4, "cubic_forces_at_classical_thermal_displacements_percent_of_harmonic": 18, "four_phonon_percent_of_heat_carrying_phonons_scattering": 22, "tunnelling_percent_of_conductivity": 28}, "ground_state": {"method": "r²SCAN", "program": "dft", "energy_above_hull_meV_per_atom": 0, "magnetic_order": "none"}, "notes_on_the_results": {"notes": ["The direction of the lowest principal value lies 29° from c.", "The conductivity would be 27% higher without four-phonon scattering, and unchanged in the relaxation-time approximation.", "Our own correction for the longest sound waves, which phono3py's mesh samples poorly, gives 9% of the conductivity.", "The grains' walls are taken to scatter every phonon. The conductivity in grains includes 0.94 W/(m K) of tunnelling, which was calculated again with the walls' scattering added to the modes' widths. The values by axis within one grain include tunnelling.", "Tunnelling isn't calculated again for the mean values without four-phonon scattering and with one isotope of each element, but is held at 0.94 W/(m K).", "By the fitted force constants, the lowest optical mode at Γ is 97 cm⁻¹, moving the atoms mostly along c, with 86% of its kinetic energy on Na and 12% on O; and the lowest mode of the waves that double the cell, at q = (1/2, 1/2, 0), is 87 cm⁻¹, moving the atoms mostly along c, with 69% of its kinetic energy on Na and 15% on O. A mode can be low because its atoms are heavy, so these shares needn't show which atom is held most loosely.", "At 600 K its phonons are strongly damped. Heat then also shifts their frequencies, which is left out, and can change the value by a third or more.", "A separate calculation of its harmonic spectrum, by frozen waves, found no imaginary mode at its own wavevectors."]}, "run_times": {"this_property": ["Drawing of randomly displaced supercells: 2 s on 4 vCPUs (Intel Xeon).", "r²SCAN single point, 64 runs: from 6 s (80 atoms, 4 k-points) to 16 s (80 atoms, 2×2×2 k-mesh) on 16 vCPUs (AMD EPYC), summing to 11 min.", "r²SCAN single point, 26 runs: from 11 s (48 atoms, 4 k-points) to 26 s (64 atoms, 6 k-points) on 4 vCPUs (AMD EPYC), summing to 7.6 min.", "r²SCAN DFPT permittivity and Born charges with their ground state (16 atoms, 63 k-points, further k-points of its own for the field's response): 8 s on 16 vCPUs (AMD EPYC).", "phono3py and FourPhonon, phonon Boltzmann transport with three-phonon scattering and randomly sampled four-phonon processes, after a fit of force constants to given forces (16 atoms, 490 three-phonon q-points): 5.9 min on 16 vCPUs (Intel Xeon).", "Together these used 5.0 vCPU-hours."]}}